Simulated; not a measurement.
{"formula": "CdSnAs1.8P0.2", "space_group": "I-42d", "property": "random alloy", "of": {"alloy": "CdSn(As1-xPx)2", "x": 0.1}, "method": {"name": "r²SCAN+rVV10 on a special quasirandom cell of 80 atoms, at 0 K and without the entropy of mixing; the gap is HSE06's without spin–orbit coupling, self-consistent on one k-point, plus what a dense mesh adds in the end members, and with degenerate band edges averaged", "program": "The DFT code, and icet 4.0 for the arrangement", "known_error": "In our tests on 14 alloys of tetrahedral semiconductors, the gap (with spin–orbit coupling, where that was calculated) was on average 0.2 eV narrower than the measured one (mostly at low temperature); and six alloys' interaction parameters lay on average 0.03 eV from those fitted to phase diagrams, usually above."}, "notes": ["The cell holds only 4 P atoms, so it is a rough stand-in for a random alloy.", "The distances are means over each shared site's 4 nearest atoms."], "structure": {"cell": {"a": 6.093, "c": 11.925}, "sites": [["Cd", "4a", 0, 0, 0], ["Sn", "4b", 0, 0, 0.5], [{"As": 0.9, "P": 0.1}, "8d", 0.2542, 0.25, 0.125]], "relaxed_in": "r²SCAN+rVV10", "starting_structure": "one between the relaxed CdSnAs2 and CdSnP2, both begun in the structure of CdSnAs2, which is a calculated one from the Materials Project"}, "values": {"band_gap_eV": 0.36, "band_gap_with_spin_orbit_eV": null, "gap_type": "direct", "valence_top_at": "Γ", "conduction_bottom_at": "Γ", "bowing_at_this_x_eV": null, "end_members_gaps_in_this_structure_eV": {"CdSnAs2": 0.27, "CdSnP2": 1.2}, "mixing_energy_meV_per_atom": 1.2, "interaction_parameter_eV_per_shared_site": 0.026, "formation_energy_eV_per_atom": -0.178, "density_g_per_cm3": 5.58, "volume_Å3_per_atom": 27.67, "volume_above_vegards_law_percent": -0.1, "mean_nearest_neighbour_distances_Å": {"Cd–As": 2.64, "Cd–P": 2.57, "Sn–As": 2.61, "Sn–P": 2.54}}, "ground_state": {"method": "r²SCAN+rVV10", "program": "dft", "energy_above_hull_meV_per_atom": 1}, "notes_on_the_results": {"notes": ["The gap with spin–orbit coupling has no value, since the coupling was calculated in r²SCAN+rVV10, whose gap is too small here, beside the coupling's strength in these elements, for its change to be carried over safely to HSE06.", "The bowing has no value, since CdSnAs2's gap is so narrow that its bands may be inverted. Taken as they stand, the gaps would give 0.08 eV.", "The structure is the supercell's average, in CdSnAs2's symmetry, and the atoms lie up to 0.12 Å from its sites. A learned potential took the relaxation's first steps, and DFT finished it.", "The formation energy is relative to hcp Cd, grey Sn, grey As and black P (measured enthalpies usually start from red P or else from white P, which lies higher)."]}, "run_times": {"this_property": ["r²SCAN+rVV10 single point, 4 runs (8 atoms): from 13 s (36 k-points, spin-polarised) to 29 s (432 k-points) on 4 vCPUs (Intel Xeon), summing to 80 s.", "r²SCAN+rVV10 relaxation (8 atoms, 75 k-points, 5 steps): 15 s on 4 vCPUs (Intel Xeon).", "r²SCAN+rVV10 relaxation (8 atoms, 200 k-points, 3 steps): 16 s on 16 vCPUs (Intel Xeon).", "r²SCAN+rVV10 single point with band energies, 2 runs (8 atoms, 200 k-points): 14 s (bands at 112 k-points) and 22 s (bands at 301 k-points) on 16 vCPUs (Intel Xeon).", "r²SCAN+rVV10 single point with band energies, 5 runs: from 10 s (8 atoms, 200 k-points, bands at 3 k-points) to 8.8 min (80 atoms, 1 k-point, bands at 5 k-points) on 4 vCPUs (Intel Xeon), summing to 9.7 min.", "r²SCAN+rVV10 single point with density of states (8 atoms, 75 k-points, 600-point k-mesh for the density of states): 29 s on 4 vCPUs (Intel Xeon).", "r²SCAN+rVV10+SOC single point with density of states (8 atoms, 75 k-points, 600-point k-mesh for the density of states): 40 s on 16 vCPUs (AMD EPYC).", "r²SCAN+rVV10+SOC single point with band energies, 2 runs: 23 s (8 atoms, 75 k-points, bands at 9 k-points) and 6.4 min (80 atoms, 1 k-point, bands at 1 k-point) on 16 vCPUs (Intel Xeon).", "r²SCAN+rVV10+SOC single point with band energies, 2 runs (8 atoms, 10 k-points, bands at 2 k-points): 26 to 41 s each on 4 vCPUs (Intel Xeon).", "The learned potential PET-MAD, first guess at the structure, which DFT may not use (8 atoms): 12 s on 4 vCPUs (AMD EPYC).", "r²SCAN+rVV10 single point, 5 runs (8 atoms): from 9 s (75 k-points, spin-polarised) to 16 s (80 k-points) on 4 vCPUs (AMD EPYC), summing to 62 s.", "r²SCAN+rVV10 relaxation (8 atoms, 5×5×5 k-mesh, 5 steps): 16 s on 4 vCPUs (AMD EPYC).", "r²SCAN+rVV10 relaxation (80 atoms, 2×2×2 k-mesh, 4 steps): 1.8 min on 16 vCPUs (AMD EPYC).", "r²SCAN+rVV10 single point with band energies, 2 runs (8 atoms, 147 k-points): 9 s (bands at 3 k-points) and 20 s (bands at 70 k-points) on 4 vCPUs (AMD EPYC).", "The learned potential PET-MAD, relaxations of the shaken end members, with the choice of their supercell (80 atoms): 76 s on 4 vCPUs (AMD EPYC).", "HSE06 single point with band energies, 2 runs (8 atoms, 75 k-points, bands at 2 k-points): 65 s to 3.4 min each on 4 vCPUs (Intel Xeon).", "HSE06 single point with band energies, 2 runs (8 atoms, 10 k-points, bands at 2 k-points): 29 to 40 s each on 16 vCPUs (Intel Xeon).", "icet and the learned potential PET-MAD, search for a special quasirandom structure, and its relaxation to start DFT from (80 atoms): 76 s on 4 vCPUs (AMD EPYC).", "HSE06 single point with unfolded bands (80 atoms, 1 k-point, bands at 1 k-point): 19 min on 32 vCPUs (AMD EPYC).", "HSE06 single point with unfolded bands (80 atoms, 1 k-point, bands at 1 k-point): 38 min on 60 vCPUs (Intel Xeon).", "Together these used 52 vCPU-hours.", "Of these, the runs added for a random alloy's supercell (methods run: r²SCAN+rVV10, a learned potential, HSE06, r²SCAN+rVV10+SOC) used 52 vCPU-hours.", "A calculation may also rest on runs that weren't added for it.", "Its runs, timed or not, include those on its pure end members."]}}